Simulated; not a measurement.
{"formula": "HfS2", "space_group": "P-3m1", "property": "point defect", "of": {"defect": "F on S's site"}, "method": {"name": "HSE06 supercell at one k-point, with the atoms relaxed from where r²SCAN+rVV10 left them after a search in PBEsol, and corrected for its size, with r²SCAN+rVV10's changes of energy in a larger supercell of 108 atoms", "program": "VASP 6.6.1, with our DFT code for the band gap and the permittivities, and pydefect 0.10.1 for the correction", "known_error": "Twenty donors' levels were 0.13 eV from measured ones on average, but the eight deeper than 0.1 eV were 0.3 off and the worst 1.2; those tests had no larger supercell and no relaxation in the hybrid."}, "notes": ["Charges from +1 to −1 were calculated, in a supercell of 54 atoms whose images lie 10.9 Å apart. There, at one mean-value k-point, away from Γ, VASP relaxed eight defect structures with PBEsol, and then, with r²SCAN+rVV10, the best at each charge that the defect held. A relaxation stops, often at its first step in the second functional, once it is predicted to gain under 4 meV more in the first or 8 meV in the second, and that gain is counted. One that runs out of steps may have up to 50 meV left. The size correction (after Kumagai and Oba) uses a static permittivity of 5 to 36 by axis.", "A DX centre isn't ruled out, since the search has missed that deep state of charge −1 in other such donors. Only the nearest neighbours are listed, so longer bonds may be left out.", "A shallow level's depth isn't the hybrid's own, since the model takes its mass and permittivity from the study in r²SCAN.", "The remaining notes are on the crystal's structure and ground state.", "The gap in r²SCAN+rVV10 is typically 20 to 30% too narrow, by our tests."], "caution": "Some of these results are doubtful; see the notes after them.", "values": {"host_band_gap_eV": 1.88, "stable_charges": [1, 0], "transition_levels": [{"charges": "+1/0", "above_valence_band_eV": 1.86, "below_conduction_band_eV": 0.02, "kind": "shallow donor"}]}, "structure": {"cell": {"a": 3.63, "c": 5.88}, "sites": [["Hf", "1a", 0, 0, 0], ["S", "2d", "1/3", "2/3", 0.2445]], "relaxed_in": "r²SCAN+rVV10", "starting_structure": "a calculated one from the Materials Project"}, "ground_state": {"method": "r²SCAN+rVV10", "program": "our DFT code", "energy_above_hull_meV_per_atom": 0, "magnetic_order": "none"}, "notes_on_the_results": {"notes": ["VASP then relaxed the perfect cell and two of the defect's structures in HSE06, on the same lattice but without dispersion forces. The perfect cell's atoms moved by up to 0.01 Å, which gained 0.01 eV, and the defect's structures were given the same moves beforehand. The valence-band top is the perfect cell's highest level, moved by r²SCAN's step from its k-point to the true top. The gap of 1.88 eV is HSE06's by our DFT code on r²SCAN's structure, plus the 0.02 eV by which relaxing widened it at the cell's k-point. These values leave out spin–orbit coupling, which hardly changes the ground state's gap.", "With r²SCAN+rVV10, VASP also relaxed the states that are stable or nearly so in a larger supercell, of 108 atoms whose images lie 13.9 Å apart, and corrected them likewise. That changed their energies by −0.08 eV at +1. HSE06 wasn't run in that cell, and its energies at those charges are given the same changes.", "As the Fermi level rises through the gap, the defect's charge goes from +1 to 0. (+1/0) is shallow: no deeper state of its electron was found, and a hydrogen-like model with a calculated band mass of 0.63 free-electron masses binds it by roughly 0.024 eV. No negative state was found to be stable in the gap.", "Counting from the valence-band top, the study from r²SCAN+rVV10's energies, in HSE06's gap of 1.86 eV on r²SCAN's structure, has (+1/0) shallow, about 0.024 eV from the conduction-band bottom by a hydrogen-like model.", "At a charge of +1, it has 3 Hf at 2.30 to 2.34 Å, where S had 3 Hf at 2.54 Å, and lies 0.7 Å off the site.", "In HSE06 some of the charge is in a band at a charge of 0, so that state is left out.", "The defect's own relaxation in HSE06 gained 0.00 eV at +1.", "These further numbers aren't settled. A state at a charge of 0 isn't counted, since some of the charge is in a band. If it is counted, then by HSE06's own states, at +1 and 0, (+1/0) lies 0.02 eV below the conduction-band bottom. The energy of so spread an electron depends on the cell. At its one k-point, the perfect crystal's lowest empty level lies 0.25 eV above the conduction-band bottom, and the electron gains up to 0.11 eV by exchange with itself.", "The remaining notes are on the crystal's structure and ground state.", "Only estimates put some other structures of this formula higher, so one may still be lower. They rest on stored DFT results in our DFT code's r²SCAN, shifted by a fit to the scale of our DFT code's r²SCAN+rVV10. Only the shift depends on structures that a learned potential relaxed."]}, "run_times": {"this_property": ["Our DFT code, r²SCAN single point, 2 runs (3 atoms): 3 s (196 k-points) and 5 s (700 k-points) on 4 vCPUs (AMD EPYC).", "Our DFT code, r²SCAN single point with band energies, 3 runs (3 atoms): from 4 s (320 k-points, bands at 4 k-points) to 6 s (196 k-points, bands at 119 k-points) on 4 vCPUs (AMD EPYC), summing to 15 s.", "Our DFT code, HSE06 single point with band energies (3 atoms, 288 k-points, bands at 4 k-points): 27 s on 16 vCPUs (AMD EPYC).", "Our DFT code, r²SCAN DFPT Γ-point phonons, permittivity and Born charges with their ground state (3 atoms, 288 k-points, 288-point k-mesh for the density and further k-points of its own for the field's response): 22 s on 4 vCPUs (AMD EPYC).", "pydefect, finite-size charge corrections, 12 runs: 2 to 3 s each on 4 vCPUs (AMD EPYC), summing to 35 s.", "Its runs, timed or not, include those on the perfect crystal, and the semilocal search for the defect's structures."]}}